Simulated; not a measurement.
{"formula": "RbBi(SO4)2", "space_group": "R-3", "property": "effective masses", "method": {"name": "r²SCAN without spin–orbit coupling or phonons, as the bare bands' conductivity masses, averaged over each edge's carriers at 300 K", "program": "The DFT code and BoltzTraP2 26.3.1"}, "notes": ["A carrier's mass is the harmonic mean over directions.", "The distance to the next band is the least at one k-point, among the states within 0.1 eV of the edge.", "A density-of-states mass gives the effective density of states at 300 K, and can lie under the conductivity mass where a band isn't parabolic.", "Spin–orbit coupling on its heavy atoms can change the masses markedly.", "Coordinates of k are in the reciprocal axes of the conventional cell.", "The remaining notes are on the crystal's structure and ground state.", "With spin–orbit coupling a gap in r²SCAN is usually too narrow, so it needn't be nearer the real one than the gap without."], "caution": "Some of these results are doubtful; see the notes after them.", "structure": {"cell": {"a": 5.11, "c": 24.616}, "sites": [["Rb", "3a", 0, 0, 0], ["Bi", "3b", 0, 0, 0.5], ["S", "6c", 0, 0, 0.2451], ["O", "6c", 0, 0, 0.3039], ["O", "18f", -0.0076, 0.2703, 0.2237]], "relaxed_in": "r²SCAN", "starting_structure": "a calculated one, made by putting other elements into a structure from the Materials Project or the Crystallography Open Database and relaxing it with the learned potential PET-OMat"}, "values": {"electron_mass_mₑ": 2.0, "electron_masses_by_direction_mₑ": {"in the ab plane": 1.7, "along c": 3.3}, "electron_density_of_states_mass_mₑ": 1.7, "effective_density_of_conduction_states_at_300_K_per_cm3": 5.7e+19, "conduction_bottom_at": "zone-boundary point k = (0, 0, 1.5)", "distance_to_the_next_conduction_band_eV": 0.13, "hole_mass_mₑ": 7.0, "hole_masses_by_direction_mₑ": {"in the ab plane": 7.1, "along c": 6.8}, "hole_density_of_states_mass_mₑ": 14, "effective_density_of_valence_states_at_300_K_per_cm3": 1.4e+21, "valence_top_at": "near k = (0.31, −0.27, 0.46)", "distance_to_the_next_valence_band_eV": 0.31}, "ground_state": {"method": "r²SCAN", "program": "dft", "energy_above_hull_meV_per_atom": 0, "magnetic_order": "none"}, "notes_on_the_results": {"notes": ["The remaining notes are on the crystal's structure and ground state.", "Without spin–orbit coupling, a wide gap in r²SCAN of an oxide of Bi is typically within about 10% of the measured edge of absorption."], "on_the_method": {"known_error": "We have no test on bands as narrow as its holes', whose masses depend strongly on the functional, and whose real carriers often hop as small polarons."}}, "run_times": {"this_property": ["r²SCAN single point with band energies, 2 runs (12 atoms, 49 k-points): 5 s (bands at 1 k-point) and 10 s (bands at 46 k-points) on 4 vCPUs.", "r²SCAN single point with band energies, 4 runs (12 atoms, 49 k-points): from 6 s (bands at 165 k-points) to 12 s (bands at 278 k-points) on 16 vCPUs (AMD EPYC), summing to 39 s.", "BoltzTraP2, band interpolation and Boltzmann transport (12 atoms, 6 bands, 457 irreducible k-points): 6 s on 4 vCPUs (AMD EPYC).", "Together these used 12 vCPU-minutes."]}}